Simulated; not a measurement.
{"formula": "Ag2InTeSe4", "space_group": "I-4m2", "property": "relaxed structure and formation energy", "method": {"name": "r²SCAN", "program": "dft", "known_error": "On compounds other than oxides and halides in our tests, it missed measured formation enthalpies by 0.06 eV per atom and volumes by 1.6% on average. Its competing phases and elements may have used any of our builds. Put on one zero, their energies agreed within 0.13 meV per atom in nine of ten, but about one magnetic run in fifty ended in another state."}, "notes": ["A learned potential took the relaxation's first steps, and DFT finished it. No distortion of lower symmetry was looked for, except any that an order of spins or orbitals brings, so the crystal may be unstable against one.", "The values with spin–orbit coupling rest on a further run, with no atom moved. All the others leave it out.", "The hull is built from a list of measured and predicted phases of these elements, in the same method. Most of those were relaxed by a learned potential and then loosely by DFT, which in a few left the potential's cell as it was.", "In our tests the cohesive energies of 22 transition metals missed by 0.4 eV per atom on average, and a compound carries its elements' errors in proportion.", "The states at the Fermi level are averaged over about 0.1 eV.", "A label such as Ag1 counts that element's sites, in the structure's order.", "Our list of phases has no other structure of this formula, so none was compared."], "structure": {"cell": {"a": 5.701, "c": 11.447}, "sites": [["Ag", "2a", 0, 0, 0], ["Ag", "2c", 0, 0.5, 0.25], ["In", "2b", 0, 0, 0.5], ["Te", "2d", 0, 0.5, 0.75], ["Se", "4e", 0, 0, 0.2557], ["Se", "4f", 0, 0.5, 0.5031]], "relaxed_in": "r²SCAN", "before_relaxation": {"source": "a calculated one from the Alexandria database", "space_group": "I-4m2", "cell": {"a": 5.732, "c": 11.564}, "sites": [["Ag", "2a", 0, 0, 0], ["Ag", "2c", 0, 0.5, 0.25], ["In", "2b", 0, 0, 0.5], ["Te", "2d", 0, 0.5, 0.75], ["Se", "4e", 0, 0, 0.2536], ["Se", "4f", 0, 0.5, 0.5033]]}}, "values": {"formation_energy_eV_per_atom": -0.237, "energy_above_hull_meV_per_atom": 65, "cohesive_energy_eV_per_atom": 2.8, "band_gap_eV": 0.0, "states_at_fermi_level_per_eV_per_atom": 0.28, "unenhanced_sommerfeld_coefficient_mJ_per_K2_per_mol_of_atoms": 0.66, "density_g_per_cm3": 6.91, "volume_Å3_per_atom": 23.25, "magnetic_order": "none", "formation_energy_with_spin_orbit_eV_per_atom": -0.234, "band_gap_with_spin_orbit_eV": 0.0, "states_at_fermi_level_with_spin_orbit_per_eV_per_atom": 0.28, "dimensions_of_bonding": 3, "is_polar": false, "nearest_neighbours_Å": {"In–Se": 2.8, "Te–Se": 2.83, "Ag–Se": 2.85}, "neighbours": {"Ag1": "6 Se (4 at 2.85 and 2 at 2.93 Å) [AgSe₆ octahedron]", "Ag2": "6 Se (4 at 2.85 and 2 at 2.90 Å) [AgSe₆ octahedron]", "In": "6 Se (2 at 2.80 and 4 at 2.85 Å) [InSe₆ octahedron]", "Te": "6 Se (2 at 2.83 and 4 at 2.85 Å) [TeSe₆ octahedron]", "Se1": "1 In at 2.80 Å, 3 Ag (2 at 2.85 and 1 at 2.93 Å) and 2 Te at 2.85 Å", "Se2": "1 Te at 2.83 Å, 3 Ag (2 at 2.85 and 1 at 2.90 Å) and 2 In at 2.85 Å"}, "lowest_mixture_of_other_formulas": [{"formula": "AgInSe2", "space_group": "I-42d", "share_of_atoms": 0.5, "formation_energy_eV_per_atom": -0.536, "structure_is_from": "the Materials Project"}, {"formula": "Ag2TeSe3", "space_group": "Cc", "share_of_atoms": 0.25, "formation_energy_eV_per_atom": -0.082, "structure_is_by_analogy": true}, {"formula": "AgSe2", "space_group": "Pnnm", "share_of_atoms": 0.125, "formation_energy_eV_per_atom": -0.088, "structure_is_by_analogy": true}, {"formula": "Te2Se", "space_group": "C2", "share_of_atoms": 0.125, "formation_energy_eV_per_atom": -0.015, "structure_is_from": "our own calculations"}], "energy_above_that_mixture_meV_per_atom": 65}, "notes_on_the_results": {"notes": ["Through its 6 Se, Ag1 shares edges with 4 Ag, 4 In and 4 Te, and corners with 4 Ag (Ag–Se–Ag 179°) and 2 In. Through its 6 Se, Ag2 shares edges with 4 Ag, 4 In and 4 Te, and corners with 4 Ag (Ag–Se–Ag 177°) and 2 Te. Through its 6 Se, In shares edges with 8 Ag and 4 Te, and corners with 2 Ag and 4 In (In–Se–In 179°). Through its 6 Se, Te shares edges with 8 Ag and 4 In, and corners with 2 Ag and 4 Te (Te–Se–Te 177°).", "The formation energy is relative to fcc Ag, tetragonal In, trigonal Te and trigonal Se.", "No lower state came from starting with parallel spins. The first, coarse run had moments, which died in the relaxation."]}, "run_times": {"relaxation_and_ground_state": ["The learned potential PET-MAD, first guess at the structure, which DFT may not use (8 atoms): 11 s on 4 vCPUs (AMD EPYC).", "r²SCAN single point, 5 runs (8 atoms): from 9 s (200 k-points, light settings) to 21 s (75 k-points, spin-polarised) on 4 vCPUs, summing to 75 s.", "r²SCAN relaxation, 3 runs (8 atoms, 5 steps): from 14 s (200 k-points, spin-polarised) to 19 s (432 k-points) on 16 vCPUs (AMD EPYC), summing to 47 s.", "r²SCAN single point with band energies (8 atoms, 245 k-points, bands at 105 k-points): 20 s on 4 vCPUs (AMD EPYC).", "r²SCAN single point with density of states (8 atoms, 5×5×5 k-mesh, 10×10×10 k-mesh for the density of states): 28 s on 4 vCPUs (Intel Xeon).", "r²SCAN+SOC single point with density of states (8 atoms, 5×5×5 k-mesh, 10×10×10 k-mesh for the density of states): 23 s on 16 vCPUs (AMD EPYC).", "Together these used 28 vCPU-minutes."]}}